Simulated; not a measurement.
{"formula": "NaLiZn2Br6", "space_group": "C2/c", "property": "electric field gradients and quadrupole couplings", "method": {"name": "r²SCAN+rVV10", "program": "dft", "known_error": "In our tests on 74 crystals, 83 quadrupole couplings of various elements lay typically 10% from the measured ones, and within 25% four times in five, though small ones can be far off."}, "notes": ["The gradients are for atoms at rest. Vzz is the tensor's principal value of largest size. A coupling is the size of eQVzz/h, for the isotope's tabulated quadrupole moment Q (Stone, IAEA, INDC(NDS)-0833, 2021). A site's number counts its element's sites in the structure's order.", "The remaining notes are on the crystal's structure and ground state.", "The gap of a halide in r²SCAN+rVV10 is typically 25 to 35% too narrow, by our tests."], "caution": "The crystal's structure or ground state is in some doubt; see the notes after the results.", "structure": {"cell": {"a": 13.03, "b": 12.209, "c": 6.861, "beta": 101.01}, "sites": [["Na", "4e", 0, 0.0948, 0.25], ["Li", "4e", 0, 0.7372, 0.25], ["Zn", "8f", 0.1914, 0.4126, 0.2873], ["Br", "8f", 0.1211, 0.0917, 0.6444], ["Br", "8f", 0.1228, 0.2574, 0.1017], ["Br", "8f", 0.1315, 0.4192, 0.6066]], "relaxed_in": "r²SCAN+rVV10", "starting_structure": "a calculated one from the Alexandria database"}, "values": {"sites": {"Na": {"Vzz_1e21_V_per_m2": 0.197, "asymmetry": 0.08, "isotope": "23Na", "quadrupole_coupling_size_MHz": 0.495, "highest_NQR_line_MHz": 0.248}, "Li": {"Vzz_1e21_V_per_m2": -0.088, "asymmetry": 0.27, "isotope": "7Li", "quadrupole_coupling_size_MHz": 0.085, "highest_NQR_line_MHz": 0.043}, "Zn": {"Vzz_1e21_V_per_m2": -2.44, "asymmetry": 0.77, "isotope": "67Zn", "quadrupole_coupling_size_MHz": 7.19, "highest_NQR_line_MHz": 1.97}, "Br1": {"Vzz_1e21_V_per_m2": 23.7, "asymmetry": 0.13, "Vzz_axis": "towards a neighbouring Zn", "isotope": "79Br", "quadrupole_coupling_size_MHz": 177, "highest_NQR_line_MHz": 88.8}, "Br2": {"Vzz_1e21_V_per_m2": 27.1, "asymmetry": 0.33, "Vzz_axis": "towards a neighbouring Zn", "isotope": "79Br", "quadrupole_coupling_size_MHz": 202, "highest_NQR_line_MHz": 103}, "Br3": {"Vzz_1e21_V_per_m2": -26.8, "asymmetry": 0.61, "Vzz_axis": "at 89° to its shortest bond (to Zn)", "isotope": "79Br", "quadrupole_coupling_size_MHz": 200, "highest_NQR_line_MHz": 106}}}, "ground_state": {"method": "r²SCAN+rVV10", "program": "dft", "energy_above_hull_meV_per_atom": 22, "magnetic_order": "none"}, "notes_on_the_results": {"notes": ["By Löwdin's projections, Br1's p orbital along the axis of Vzz holds 1.79 electrons, and the two across it 1.95 each on average; Br2's p orbital along the axis of Vzz holds 1.77 electrons, and the two across it 1.95 each on average; Br3's p orbital along the axis of Vzz holds 1.98 electrons, and the two across it 1.82 each on average. These counts move charge from anions to cations, so they compare only between sites with like neighbours, and to about 0.03 electron. In our tests an imbalance of under 0.2 electron followed the gradient poorly.", "The remaining notes are on the crystal's structure and ground state.", "The crystal's relaxation moved far from the starting structure."]}, "run_times": {"this_property": ["r²SCAN+rVV10 single point with electric field gradients (20 atoms, 75 k-points): 10 s on 16 vCPUs (AMD EPYC).", "r²SCAN+rVV10 single point (20 atoms, 75 k-points): 15 s on 16 vCPUs (AMD EPYC).", "Together these used 6.7 vCPU-minutes."]}}